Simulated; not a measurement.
{"formula": "Mg2VWO6", "space_group": "P1", "property": "band gap and magnetic moments under pressure", "method": {"name": "r²SCAN+U (U = 1 eV on V and 3 eV on W), from cells of slightly less and more volume with the shape and atoms relaxed, at 0 K", "program": "dft", "known_error": "In our tests of r²SCAN on nine mostly stiff crystals without moments, the gap's dE/d ln V was on average 1.0 eV from the measured one and its dE/dP 7 meV per GPa, though a soft crystal's error per GPa can be many times that, and those tests say nothing of a magnet's slopes."}, "notes": ["The slopes leave out spin–orbit coupling, which can change them.", "The remaining notes are on the crystal's structure and ground state.", "The gap in r²SCAN+U may be too narrow, but a U on Mo or W can also open a gap in a crystal that is really a metal.", "The magnetic orders were compared without spin–orbit coupling, which is strong on W, and can change which is lowest.", "r²SCAN+U can choose the wrong magnetic order, or give one to a crystal that really has none."], "caution": "Some of these results are doubtful; see the notes after them.", "structure": {"cell": {"a": 5.094, "b": 5.126, "c": 5.463, "alpha": 62.51, "beta": 62.38, "gamma": 60.82}, "sites": [["Mg", "1a", 0, 0, 0], ["Mg", "1a", 0.4942, 0.5106, 0.5013], ["V", "1a", 0.7064, 0.7073, 0.8776], ["W", "1a", 0.205, 0.2076, 0.3819], ["O", "1a", 0.0894, 0.8222, 0.6691], ["O", "1a", 0.3187, 0.5929, 0.1675], ["O", "1a", 0.4147, 0.1024, 0.6558], ["O", "1a", 0.5873, 0.9261, 0.171], ["O", "1a", 0.816, 0.4286, 0.6691], ["O", "1a", 0.9432, 0.3134, 0.1715]], "relaxed_in": "r²SCAN+U (U = 1 eV on V and 3 eV on W)", "starting_structure": "a calculated one from the Materials Project"}, "values": {"gap_slope_with_pressure_meV_per_GPa": -7.2, "gap_slope_with_log_volume_eV": 1.37, "least_direct_gap_slope_with_log_volume_eV": 0.56, "log_moment_slope_with_log_volume": 0.12, "hydrostatic_bulk_modulus_GPa": 189}, "ground_state": {"method": "r²SCAN+U", "program": "dft", "energy_above_hull_meV_per_atom": 63, "band_gap_eV": 0.89, "band_gap_with_spin_orbit_eV": 0.92, "magnetic_order": "ferromagnetic"}, "notes_on_the_results": {"notes": ["With 2% less and more volume (steps of 0.02 in ln V), and the shape and atoms relaxed, in the same magnetic order, the pressure changes by +3.94 and −3.61 GPa, which is a bulk modulus of 189 GPa. Each 1% of volume changes a by 0.31%, b by 0.31% and c by 0.35%, and the angles too.", "The r²SCAN+U gap changes by −28 meV when squeezed and by +26 meV when stretched, so dE/d ln V is 1.37 eV and dE/dP is −7.2 meV per GPa.", "The least direct gap changes by −13 meV when squeezed and by +10 meV when stretched, so its dE/d ln V is 0.56 eV and its dE/dP is −3.0 meV per GPa.", "The integral of the spin density's size, which is 0.32 μB per atom, changes by −0.23% when squeezed and by +0.25% when stretched, so d ln m/d ln V is 0.12. The net moment doesn't change.", "A slope of under 1 eV in the volume is within the method's error, so even its sign is unsure.", "The remaining notes are on the crystal's structure and ground state.", "The lowest calculated mixture of competing phases rests on the fitted energy of W, with which that metal's compounds are usually off by 0.1 eV for each of its atoms, and seldom by over 0.3. Alloys and other metal-rich compounds of W are left out in r²SCAN+U, and one of them might lower the mixture."]}, "run_times": {"this_property": ["r²SCAN+U relaxation in a fixed cell, 9 runs (10 atoms, 392 k-points, spin-polarised): from 34 s (1 step) to 3.5 min (7 steps) on 16 vCPUs (Intel Xeon), summing to 22 min.", "r²SCAN+U single point with band energies, 3 runs (10 atoms, 392 k-points, bands at 158 k-points, spin-polarised): 32 to 67 s each on 16 vCPUs (Intel Xeon), summing to 2.5 min.", "Together these used 6.6 vCPU-hours."]}}